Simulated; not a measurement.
{"formula": "CoSb2O6", "space_group": "P4_2/mnm", "property": "sound speeds, the Debye temperature, and rough estimates of the thermal conductivity", "method": {"name": "Christoffel's equation for sound, starting from the crystal as relaxed in vdW-DF-cx", "program": "VASP 6.6.1", "in_general": "The elastic constants, from strained cells in the ground state's own method, give the speeds and the Debye temperature. Cahill's model gives the conductivity of a glass, and Slack's formula a rough one for the crystal, with no scattering calculated and the anharmonicity guessed from Poisson's ratio. In our test on 51 measured crystals, with r²SCAN's elastic constants, Slack's was typically off by a factor of 2.6, either way. The ground state's own program gives the stresses. Our own scripts fit the elastic constants to them, and apply the published formulas.", "caveats": ["The ground state's runs didn't search the filling of the open d or f shell, so a state of lower energy, perhaps with a gap, may have been missed."]}, "structure": {"cell": {"a": 4.67, "c": 9.421}, "sites": [["Co", "2a", 0, 0, 0], ["Sb", "4e", 0, 0, 0.3327], ["O", "4f", 0.3049, 0.3049, 0], ["O", "8j", 0.3047, 0.3047, 0.3312]], "relaxed_in": "vdW-DF-cx", "starting_structure": "a measured one from the Crystallography Open Database"}, "values": {"longitudinal_sound_speed_of_a_polycrystal_in_km/s": null, "shear_sound_speed_of_a_polycrystal_in_km/s": null, "Debye_mean_of_the_sound_speeds_in_km/s": null, "highest_sound_speed_in_any_direction_in_km/s": null, "lowest_sound_speed_in_any_direction_in_km/s": null, "acoustic_impedance_of_a_polycrystal_in_MRayl": null, "Debye_temperature_from_the_elastic_constants_in_K": null, "least_lattice_thermal_conductivity_at_300_K_by_Cahill's_model_in_W/(m_K)": null, "lattice_thermal_conductivity_at_300_K_by_Slack's_formula_in_W/(m_K)": null}, "notes_on_the_results": {"notes": ["Sound, from the elastic constants by VASP's vdW-DF-cx: not settled, since a strained cell's calculation failed."]}, "run_times": {"this_calculation": ["The learned potential PET-OMat, finite-difference Hessian to precondition DFT's relaxation, 2 runs (36 atoms): 22 to 24 s each on 4 vCPUs (Intel Xeon).", "VASP, vdW-DF-cx relaxation in a fixed cell for the elastic constants (36 atoms, 432 k-points, spin-polarised, 5 steps): 8.2 h on 32 vCPUs (Intel Xeon).", "VASP, vdW-DF-cx relaxation in a fixed cell for the elastic constants, unfinished (36 atoms, 432 k-points, spin-polarised): 10 h on 32 vCPUs (Intel Xeon).", "Together these used 581 vCPU-hours."]}}